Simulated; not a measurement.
{"formula": "Ba2Pd2Au", "space_group": "C2/m", "property": "plasma frequency and Fermi velocity", "method": {"name": "r²SCAN", "program": "The DFT code and BoltzTraP2 26.3.1", "known_error": "In our tests on 28 metals, its plasma frequencies missed the measured ones by 13% in the median and were mostly too high, most of all in the magnets Fe and FeSn, at 1.7 and 2.6 times the measured."}, "notes": ["BoltzTraP2 interpolated the bands from 238 irreducible k-points. The sums over the Fermi surface are at 300 K, without spin–orbit coupling. The plasma frequency is Drude's, unscreened. All electrons are taken to have one mean free path λ, which isn't calculated. Correlations that make electrons heavier are left out."], "structure": {"cell": {"a": 11.67, "b": 4.646, "c": 11.89, "beta": 116.06}, "sites": [["Ba", "4i", 0.0915, 0, 0.3945], ["Ba", "4i", 0.3054, 0, 0.8617], ["Pd", "4i", 0.039, 0, 0.9112], ["Pd", "4i", 0.3822, 0, 0.3961], ["Au", "4i", 0.4207, 0, 0.1834]], "relaxed_in": "r²SCAN", "starting_structure": "a calculated one from the Alexandria database"}, "values": {"plasma_frequency_eV": 2.27, "rms_fermi_velocity_1e5_m_per_s": 4.38, "resistivity_times_mean_free_path_1e-16_ohm_m2": 44.8, "lowest_plasma_frequency_eV": 1.72, "highest_plasma_frequency_eV": 2.57, "resistivity_times_mean_free_path_along_best_axis_1e-16_ohm_m2": 35.5, "resistivity_times_mean_free_path_along_worst_axis_1e-16_ohm_m2": 78.6}, "ground_state": {"method": "r²SCAN", "program": "dft", "energy_above_hull_meV_per_atom": 67, "magnetic_order": "none"}, "notes_on_the_results": {"notes": ["The plasma frequency is 2.57 eV along b, 2.43 at 9° from the normal to the ab plane and 1.72 at 9° from a, with a root mean square of 2.27. On their own k-mesh, these sums have 0.30 states per eV and atom at the Fermi level.", "The resistivity times λ is 35.5 × 10⁻¹⁶ Ω m² along b, 38.3 at 13° from c and 78.6 at 13° from the normal to the bc plane, with a harmonic mean of 44.8."]}, "run_times": {"this_property": ["r²SCAN single point with band energies, 3 runs (10 atoms, 196 k-points): from 16 s (bands at 82 k-points) to 36 s (bands at 238 k-points) on 16 vCPUs, summing to 68 s.", "BoltzTraP2, band interpolation and Boltzmann transport, 2 runs (10 atoms, 4 bands): 3 s (82 irreducible k-points) and 3 s (238 irreducible k-points) on 4 vCPUs (AMD EPYC).", "Together these used 19 vCPU-minutes."]}}